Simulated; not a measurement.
{"formula": "Lu4Zn5Ge6", "space_group": "Cmc2_1", "property": "optical response and colour of a metal", "method": {"name": "r²SCAN", "program": "dft", "known_error": "In our tests on 21 metals, its reflectance near 633 nm missed the measured one by 4 percentage points in the median, but by 19 to 28 in copper, TiN and AuAl₂, and in an earlier test by 38 in VN."}, "notes": ["The spectrum is that of independent particles, without local fields or spin–orbit coupling. The free electrons' damping isn't calculated, but taken as 0.1 eV. The transitions between bands are smeared by 0.1 eV, and their lifetimes, which would smooth peaks and dips, are left out.", "A reflectance is a flat surface's at normal incidence, and the colour is that of its mirror reflection in daylight. They and ε are means over polarisations. The film is free-standing and has that mean ε, and the sunlight is AM1.5G. The sphere is far smaller than the wavelength, and a value for a range is a mean over photon energy."], "caution": "Some of these results are doubtful; see the notes after them.", "structure": {"cell": {"a": 4.153, "b": 18.239, "c": 15.023}, "sites": [["Lu", "4a", 0, 0.0157, 0], ["Lu", "4a", 0, 0.032, 0.263], ["Lu", "4a", 0, 0.1678, 0.8034], ["Lu", "4a", 0, 0.1751, 0.4438], ["Zn", "4a", 0, 0.151, 0.1262], ["Zn", "4a", 0, 0.3002, 0.1241], ["Zn", "4a", 0, 0.3453, 0.7714], ["Zn", "4a", 0, 0.35, 0.4812], ["Zn", "4a", 0, 0.4344, 0.1847], ["Ge", "4a", 0, 0.1139, 0.6168], ["Ge", "4a", 0, 0.2238, 0.985], ["Ge", "4a", 0, 0.2283, 0.2655], ["Ge", "4a", 0, 0.4307, 0.9057], ["Ge", "4a", 0, 0.4344, 0.6282], ["Ge", "4a", 0, 0.4395, 0.3538]], "relaxed_in": "r²SCAN", "starting_structure": "a measured one from the Crystallography Open Database"}, "values": {"unscreened_plasma_energy_of_free_electrons_eV": null, "polarisation_of_plasmon_and_onset": "none, as they are those of the mean ε", "lowest_plasmon_eV": null, "interband_onset_eV": null, "reflectance_percent": {"450 nm": 55, "550 nm": 54, "633 nm": 51, "650 nm": 51}, "permittivity_at_633_nm": {"ε1": 17, "ε2": 23}, "interband_ε2": {"0.5 eV": 39, "0.75 eV": 26, "1 eV": 21, "1.25 eV": 17, "1.5 eV": 18, "2 eV": 23, "3 eV": 22, "5 eV": 9.0}, "colour_CIELAB": {"L*": 78, "a*": -1, "b*": -1, "C*": 2}, "sunlight_absorbed_by_an_opaque_piece_percent": 48, "daylight_through_a_10_nm_film_percent": 16, "width_of_hyperbolic_range_eV": 0.0, "absorption_of_a_small_sphere_in_water_um2_per_um3": {"400 to 700 nm": 8.8, "700 to 1350 nm": 3.6}, "mean_interband_ε2_from_800_to_2500_nm": 22}, "ground_state": {"method": "r²SCAN", "program": "dft", "energy_above_hull_meV_per_atom": 0, "magnetic_order": "none"}, "notes_on_the_results": {"notes": ["In this method it is a semimetal, whose few free carriers depend on how the Fermi level is smeared. Their plasma energy comes out about 1.4 eV (1.6 along a, 1.1 along b and 1.5 along c), which is too rough to count as a value, and the plasmon gets none either.", "Up to 8 eV, the mean ε₂ of the transitions between bands has a local peak of 28 at 2.2 eV. It is already over 1 at 0.3 eV, the lowest energy that is looked at, so no onset is given.", "The absorption of a small sphere of it in water has no strong, clear peak between 0.5 and 5 eV, but rises to 56 μm² per μm³ by 5 eV. The sphere's plasmon needs ε₁ near −3.5 and a small ε₂.", "From 0.3 eV, the lowest energy that is looked at, to 0.61 eV, ε₁ is negative for one polarisation and positive for another, and that is the widest of several such stretches. But to count as hyperbolic it has to be larger in size than ε₂ in both, and no such range is 0.05 eV wide. Within that stretch it comes nearest at 0.48 eV, where ε is −7.6 + 54i along a, 29 + 41i along b and 1.5 + 35i along c.", "The remaining notes are on the crystal's structure and ground state.", "The ground state's bands, in r²SCAN, touch or overlap only slightly, and that functional can close a real gap."]}, "run_times": {"this_property": ["r²SCAN single point with independent-particle optics (30 atoms, 144 k-points, 448 bands, k·p interpolation between the k-points): 8.5 min on 16 vCPUs (Intel Xeon)."]}}